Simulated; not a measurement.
{"formula": "CuInAl4S8", "space_group": "R3m", "property": "piezoelectric response", "method": {"name": "r²SCAN, from the Berry phases and stresses of strained cells, the Born charges and the vibrations at Γ, at 0 K", "program": "dft", "known_error": "In our tests of r²SCAN on three crystals like wurtzite, d₃₃ was 2 to 20% from the measured one, and a soft crystal's coefficients, or those whose electrons' and atoms' parts largely cancel, can be much further off."}, "notes": ["The coefficients are the independent ones of one domain, in Voigt's notation, with x along a and y in the plane of a and b. e is for a held strain, and d for a free crystal. Both change sign in the inverted crystal.", "The remaining notes are on the crystal's structure and ground state.", "r²SCAN puts Cu's and Ag's filled d levels too high, so such a compound's gap is typically 0.6 to 1.1 eV too narrow, and can close."], "caution": "Some of these results are doubtful; see the notes after them.", "structure": {"cell": {"a": 7.128, "c": 17.661}, "sites": [["Cu", "3a", 0, 0, 0], ["In", "3a", 0, 0, 0.3699], ["Al", "3a", 0, 0, 0.7504], ["Al", "9b", 0.1571, 0.8429, 0.21], ["S", "3a", 0, 0, 0.1311], ["S", "3a", 0, 0, 0.6179], ["S", "9b", 0.1605, 0.8395, 0.4658], ["S", "9b", 0.1705, 0.8295, 0.9499]], "relaxed_in": "r²SCAN", "starting_structure": "a calculated one from the Materials Project"}, "values": {"largest_longitudinal_e_C_per_m2": 0.11, "largest_longitudinal_d_pC_per_N": 0.7, "largest_shear_d_pC_per_N": 1.2, "size_of_hydrostatic_d_pC_per_N": 0.5, "largest_longitudinal_g_mV_m_per_N": 6.7, "largest_thickness_coupling_k2_percent": 0.1, "largest_shear_thickness_coupling_k2_percent": 0.1, "largest_clamped_film_e31f_C_per_m2": 0.08, "largest_harvesting_figure_GPa": 0.07, "e_C_per_m2": {"e15": -0.04, "e22": 0.06, "e31": 0.01, "e33": 0.11}, "d_pC_per_N": {"d15": -0.6, "d22": 0.5, "d31": -0.1, "d33": 0.7}, "elastic_constants_GPa": {"C11": 161, "C12": 60.5, "C13": 51.1, "C33": 181, "C44": 39.6, "C14": 18.1}}, "ground_state": {"method": "r²SCAN", "program": "dft", "energy_above_hull_meV_per_atom": 29, "magnetic_order": "none"}, "notes_on_the_results": {"notes": ["The longitudinal e is largest in size along c, at +0.11 C/m². Of that, +0.08 comes from the electrons with the atoms held, and +0.03 from the atoms' shifts.", "A plate's most nearly longitudinal thickness vibration has a coupling k² of up to 0.1%, with the plate's normal along c. Along it, the static permittivity with the cell held is 11.4, and the stiffness against stretching is 181 GPa. A shear thickness vibration's k² is up to 0.1%, with the normal along a. Its motion is along (x, y, z) = (0.00, 0.80, 0.60), with an e of 0.08 C/m² in size and a stiffness at zero field of 63.9 GPa. The static permittivity along that normal is 11.4.", "In a film that its substrate holds in the plane, the transverse coefficient e₃₁,f, which is the charge on its faces for a stretch in the plane, is up to 0.08 C/m² in size, with the film's normal along (x, y, z) = (0.00, −0.92, 0.40). With that normal, e₃₁,f is +0.08 C/m² for any stretch in the plane. Of the +0.08, +0.06 comes from the electrons with the atoms held, and +0.02 from the atoms' shifts. The harvesting figure e₃₁,f²/ε is up to 0.07 GPa, with the normal along (x, y, z) = (0.00, −0.92, 0.40), where the film's relative permittivity is 11.4.", "In size, the largest longitudinal d is 0.7 pC/N, along c. The largest voltage coefficient g of a plate with electrodes on its faces, which is d over the free crystal's permittivity, both along its normal, is 6.7 mV m/N, along c. The largest shear coefficient of any cut is 1.2 pC/N in size, with the field along a, and the shear in a plane that contains the field. The hydrostatic coefficient, which is the polarisation that an equal pressure on all sides gives, is 0.5 pC/N in size. For a field along the polar axis, in whichever sense gives the larger result, the least of the three principal strain coefficients is −0.1 pC/N. That is no further from zero than its error of 0.8 pC/N, so its sign isn't settled."]}, "run_times": {"this_property": ["r²SCAN DFPT Γ-point phonons, permittivity and Born charges with their ground state (14 atoms, 108 k-points, further k-points of its own for the field's response): 25 s on 16 vCPUs (AMD EPYC).", "r²SCAN single point with Berry-phase polarisation, 5 runs (14 atoms, 5×5×5 k-mesh): 16 to 38 s each on 4 vCPUs (Intel Xeon), summing to 2.4 min.", "Together these used 16 vCPU-minutes."]}}